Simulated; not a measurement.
{"formula": "C12H13BrO3", "space_group": "P2_1", "property": "effective masses", "method": {"name": "r²SCAN+rVV10 without spin–orbit coupling or phonons, as the bare bands' conductivity masses, averaged over each edge's carriers at 300 K", "program": "The DFT code and BoltzTraP2 26.3.1"}, "notes": ["A carrier's mass is the harmonic mean over directions.", "The distance to the next band is the least at one k-point, among the states within 0.1 eV of the edge.", "Values are capped at 50 mₑ. A heavier mass is only rough, and the interpolation's noise can make it far too light.", "Coordinates of k are in the reciprocal axes of the conventional cell.", "The remaining notes are on the crystal's structure and ground state.", "In a crystal of molecules, the gap in r²SCAN+rVV10 was typically 35 to 45% narrower than by G₀W₀ in our tests."], "structure": {"cell": {"a": 5.681, "b": 7.561, "c": 12.499, "beta": 100.33}, "sites": [["C", "2a", 0.0151, 0, 0.2008], ["C", "2a", 0.0562, 0.1088, 0.1164], ["C", "2a", 0.0501, 0.6658, 0.2257], ["C", "2a", 0.0776, 0.4556, 0.3897], ["C", "2a", 0.0992, 0.7462, 0.9212], ["C", "2a", 0.1814, 0.5346, 0.7494], ["C", "2a", 0.1765, 0.8454, 0.2352], ["C", "2a", 0.2096, 0.5517, 0.3103], ["C", "2a", 0.2964, 0.7744, 0.8724], ["C", "2a", 0.3257, 0.6508, 0.4963], ["C", "2a", 0.3386, 0.6717, 0.7854], ["C", "2a", 0.3692, 0.6877, 0.3826], ["H", "2a", 0.0279, 0.6109, 0.1438], ["H", "2a", 0.0656, 0.8295, 0.9873], ["H", "2a", 0.1133, 0.9353, 0.6416], ["H", "2a", 0.128, 0.181, 0.7537], ["H", "2a", 0.1001, 0.2214, 0.4583], ["H", "2a", 0.2116, 0.0867, 0.0787], ["H", "2a", 0.2114, 0.4549, 0.6809], ["H", "2a", 0.3218, 0.8443, 0.1873], ["H", "2a", 0.3134, 0.457, 0.2726], ["H", "2a", 0.3247, 0.7714, 0.5438], ["H", "2a", 0.4578, 0.5589, 0.5397], ["H", "2a", 0.4924, 0.6954, 0.747], ["H", "2a", 0.4412, 0.179, 0.624], ["O", "2a", 0.0898, 0.5738, 0.4803], ["O", "2a", 0.1956, 0.2972, 0.4193], ["O", "2a", 0.2775, 0.8585, 0.3481], ["Br", "2a", 0.4844, 0.4555, 0.0693]], "relaxed_in": "r²SCAN+rVV10", "starting_structure": "a measured one from the Crystallography Open Database"}, "values": {"electron_mass_mₑ": 7.0, "electron_masses_by_direction_mₑ": {"along a": 4.7, "along b": 4.8, "normal to the ab plane": "over 50"}, "electron_density_of_states_mass_mₑ": 10, "effective_density_of_conduction_states_at_300_K_per_cm3": 7.9e+20, "conduction_bottom_at": "near k = (0.5, 0.39, −0.39)", "distance_to_the_next_conduction_band_eV": 0.0, "hole_mass_mₑ": 10, "hole_masses_by_direction_mₑ": {"along b": 6.6, "at 2° from the normal to the bc plane": 8.7, "at 2° from c": 45}, "hole_density_of_states_mass_mₑ": 15, "effective_density_of_valence_states_at_300_K_per_cm3": 1.4e+21, "valence_top_at": "zone-boundary point k = (0.5, 0.5, 0)", "distance_to_the_next_valence_band_eV": 0.0}, "ground_state": {"method": "r²SCAN+rVV10", "program": "dft", "energy_above_hull_meV_per_atom": 213, "magnetic_order": "none"}, "notes_on_the_results": {"notes": ["Electrons, whose edge lies at a point near k = (0.5, 0.39, −0.39): 4.70 mₑ along a, 4.84 along b and 120 normal to the ab plane, with a harmonic mean of 7.02. Their density-of-states mass, with all bands and valleys, is 9.98 mₑ. At the edge's own wavevector, the next band lies 0.04 eV higher. Among the states within 0.1 eV of the edge, that vertical distance falls to zero.", "The valence band comes within 0.02 eV of its top at a point near k = (0.5, 0.39, −0.39) too.", "Two bands meet at the valence top, to within 5 meV.", "The remaining notes are on the crystal's structure and ground state.", "Its volume ends 7% smaller than in the measured structure from which it began. The calculation leaves out thermal and zero-point expansion."], "on_the_method": {"known_error": "We have no test on crystals of molecules or on bands as narrow as its electrons' and holes', whose masses depend strongly on the functional, and whose real carriers often hop as small polarons."}}, "run_times": {"this_property": ["r²SCAN+rVV10 single point with band energies, 6 runs (58 atoms, 24 k-points): from 17 s (bands at 2 k-points) to 2.3 min (bands at 320 k-points) on 16 vCPUs (Intel Xeon), summing to 7.2 min.", "BoltzTraP2, band interpolation and Boltzmann transport (58 atoms, 8 bands, 410 irreducible k-points): 4 s on 4 vCPUs (AMD EPYC).", "Together these used 1.9 vCPU-hours."]}}